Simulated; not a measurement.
{"series": "A molecule breaks one of a surface atom's bonds (the etchant: Cl₂; the proton's relay: none; the atom's end groups: Cl₂; the atom's bonds to the solid: 2; the earlier steps: 1 × Cl₂; the kind of bond: one to the solid)", "what_changes": "the surface and its site, and where an atom has unlike bonds the one that breaks", "about": "These values are gathered from the members' own records, and the series may have further members that aren't given here. A pair of members is compared in the methods that have both. The methods disagree on it if two put it in opposite orders, each by more than any stated margin, and it's otherwise too close to tell if one is within that margin. Signs are counted likewise. A percentage is null where the mean size is within the margin. Agreement between methods doesn't show that they're right.", "quantities": [{"quantity": "the barrier from the lowest earlier minimum on the surface to the saddle, in eV", "methods_and_checks": [{"for": ["Ge(100)-(2×1), with one Cl on each dimer atom; site 1; (*Ge)₂GeCl₂; bond to *Ge (a back bond)", "Si(100)-(2×1), with one Cl on each dimer atom; site 1; (*Si)₂SiCl₂; bond to *Si (a back bond)", "Si₀.₅Ge₀.₅(100)-(2×1), with one Cl on each dimer atom; site 1; (*Ge)(*Si)SiCl₂; bond to *Si (a back bond)", "Si₀.₅Ge₀.₅(100)-(2×1), with one Cl on each dimer atom; site 2; (*Si)₂GeCl₂; bond to *Si (a back bond)", "Si₀.₅Ge₀.₅(100)-(2×1), with one Cl on each dimer atom; site 3; (*Ge)₂GeCl₂; bond to *Ge (a back bond)"], "about": "Plane-wave PAW DFT on slabs in the DFT code, with no zero-point terms. A learned potential proposed the structures, r²SCAN+rVV10 converged them, and any other method is a single point on those. Where 17 saddles from the same search were set against experiments, mostly for small molecules on silicon and metals, r²SCAN+rVV10's energy from the gas was off by 0.38 eV on average (70% of their mean size), and too low in 16. Against seven measured activation energies of eliminations from silanes, halodisilanes and germanes in the gas, r²SCAN+rVV10 with zero-point terms was off by 0.18 eV on average (8%), and missed our mark on the changes between like reactions (0.28 eV off, or about 100% of their mean size). On those molecules ωB97M-V (7%) and CCSD(T) (5%) met our marks. The highest step of one atom's removal didn't predict the measured activation energies of eight whole etches of Si and SiO₂, and missed our mark. Three of those, all by halogens or their atoms, had a stage for which no path to a stable product was found, and the other five were off by 0.8 eV on average (about 80%). RPBE has no dispersion term, so can put a state that dispersion binds, as it does a large adsorbed molecule, far too high. The methods' agreement is therefore also counted without it. A value “on a cluster” is a hybrid's on the slab, corrected to the named method on a cluster that is cut from it, and so isn't independent of that hybrid's."}, {"for": ["Si(111), with one Cl on each top Si atom; site 1; (*Si)₂SiCl₂; bond to *Si (a back bond)", "Si₀.₅Ge₀.₅(100)-(2×1), with one Cl on each dimer atom; site 1; (*Ge)(*Si)SiCl₂; bond to *Ge (a back bond)"], "about": "Plane-wave PAW DFT on slabs in the DFT code, with no zero-point terms. A learned potential proposed the structures, r²SCAN+rVV10 converged them, and any other method is a single point on those. Where 17 saddles from the same search were set against experiments, mostly for small molecules on silicon and metals, r²SCAN+rVV10's energy from the gas was off by 0.38 eV on average (70% of their mean size), and too low in 16. Against seven measured activation energies of eliminations from silanes, halodisilanes and germanes in the gas, r²SCAN+rVV10 with zero-point terms was off by 0.18 eV on average (8%), and missed our mark on the changes between like reactions (0.28 eV off, or about 100% of their mean size). On those molecules ωB97M-V (7%) and CCSD(T) (5%) met our marks. The highest step of one atom's removal didn't predict the measured activation energies of eight whole etches of Si and SiO₂, and missed our mark. Three of those, all by halogens or their atoms, had a stage for which no path to a stable product was found, and the other five were off by 0.8 eV on average (about 80%). RPBE has no dispersion term, so can put a state that dispersion binds, as it does a large adsorbed molecule, far too high. The methods' agreement is therefore also counted without it."}], "members": [{"member": "Ge(100)-(2×1), with one Cl on each dimer atom; site 1; (*Ge)₂GeCl₂; bond to *Ge (a back bond)", "note": "Its own record lists a doubt. A search for the etchant's first reaction there has a record of its own. Its layer is crowded, and the value includes that strain or its relief. Its path was found by leading the etchant in along one line, and a free one may react elsewhere first. Its molecule's second half binds only later, and may well land elsewhere.", "r²SCAN+rVV10": 0.41, "HSE06-D3(BJ)": 0.58, "rev-vdW-DF2": 0.33, "RPBE": 0.83, "ωB97M-V on a cluster": 0.85}, {"member": "Si(100)-(2×1), with one Cl on each dimer atom; site 1; (*Si)₂SiCl₂; bond to *Si (a back bond)", "note": "Its own record lists a doubt. Its layer is crowded, and the value includes that strain or its relief.", "r²SCAN+rVV10": 0.63, "CCSD(T) on a cluster": 0.73, "HSE06-D3(BJ)": 0.69, "rev-vdW-DF2": 0.57, "RPBE": 1.16, "ωB97M-V": 0.72}, {"member": "Si(111), with one Cl on each top Si atom; site 1; (*Si)₂SiCl₂; bond to *Si (a back bond)", "note": "No stable product was found. One of its states has partly filled levels, and so no true spin state. In the surface before the step Cl74 lies 2.2 Å under Si46, where it may not get directly from the gas. Its layer is crowded, and the value includes that strain or its relief."}, {"member": "Si₀.₅Ge₀.₅(100)-(2×1), with one Cl on each dimer atom; site 1; (*Ge)(*Si)SiCl₂; bond to *Ge (a back bond)", "note": "No path was found. A search for the etchant's first reaction there has a record of its own. Its layer is crowded, and the value includes that strain or its relief."}, {"member": "Si₀.₅Ge₀.₅(100)-(2×1), with one Cl on each dimer atom; site 1; (*Ge)(*Si)SiCl₂; bond to *Si (a back bond)", "note": "Its own record lists a doubt. A search for the etchant's first reaction there has a record of its own. Its layer is crowded, and the value includes that strain or its relief. Its path was found by leading the etchant in along one line, and a free one may react elsewhere first. Its molecule's second half binds only later, and may well land elsewhere.", "r²SCAN+rVV10": 0.8, "CCSD(T) on a cluster": 1.23, "HSE06-D3(BJ)": 0.98, "rev-vdW-DF2": 0.77, "RPBE": 1.35, "ωB97M-V on a cluster": 1.29}, {"member": "Si₀.₅Ge₀.₅(100)-(2×1), with one Cl on each dimer atom; site 2; (*Si)₂GeCl₂; bond to *Si (a back bond)", "note": "Its own record lists a doubt. Its layer is crowded, and the value includes that strain or its relief.", "r²SCAN+rVV10": 0.57, "CCSD(T) on a cluster": 0.93, "HSE06-D3(BJ)": 0.73, "rev-vdW-DF2": 0.51, "RPBE": 1.07, "ωB97M-V on a cluster": 0.98}, {"member": "Si₀.₅Ge₀.₅(100)-(2×1), with one Cl on each dimer atom; site 3; (*Ge)₂GeCl₂; bond to *Ge (a back bond)", "note": "Its own record lists a doubt. Its layer is crowded, and the value includes that strain or its relief.", "r²SCAN+rVV10": 0.45, "CCSD(T) on a cluster": 0.48, "HSE06-D3(BJ)": 0.52, "rev-vdW-DF2": 0.43, "RPBE": 1.0, "ωB97M-V": 0.48}], "agreement": {"margin": 0.03, "all methods but RPBE and ωB97M-V on a cluster and CCSD(T) on a cluster": {"on_each_member's_sign": {"agree": 5, "disagree": 0}, "on_each_pair's_order": {"agree": 8, "disagree": 2}}, "all methods": {"on_each_member's_sign": {"agree": 5, "disagree": 0}, "on_each_pair's_order": {"agree": 8, "disagree": 2}}, "HSE06-D3(BJ) against r²SCAN+rVV10": {"on_each_member's_sign": {"agree": 5, "disagree": 0}, "on_each_pair's_order": {"agree": 8, "disagree": 2}, "mean_difference": 0.128, "mean_absolute_difference_as_percent_of_the_mean_size": 22.4, "mean_absolute_difference_in_changes_between_members_as_percent_of_their_mean_size": 35.4}, "rev-vdW-DF2 against r²SCAN+rVV10": {"on_each_member's_sign": {"agree": 5, "disagree": 0}, "on_each_pair's_order": {"agree": 10, "disagree": 0}, "mean_difference": -0.05, "mean_absolute_difference_as_percent_of_the_mean_size": 8.7, "mean_absolute_difference_in_changes_between_members_as_percent_of_their_mean_size": 15.6}, "ωB97M-V against r²SCAN+rVV10": {"on_each_member's_sign": {"agree": 2, "disagree": 0}, "on_each_pair's_order": {"agree": 1, "disagree": 0}, "mean_difference": 0.06, "mean_absolute_difference_as_percent_of_the_mean_size": 11.1, "mean_absolute_difference_in_changes_between_members_as_percent_of_their_mean_size": 33.3}, "RPBE against r²SCAN+rVV10": {"on_each_member's_sign": {"agree": 5, "disagree": 0}, "on_each_pair's_order": {"agree": 10, "disagree": 0}, "mean_difference": 0.51, "mean_absolute_difference_as_percent_of_the_mean_size": 89.2, "mean_absolute_difference_in_changes_between_members_as_percent_of_their_mean_size": 32.3}, "CCSD(T) on a cluster against r²SCAN+rVV10": {"on_each_member's_sign": {"agree": 4, "disagree": 0}, "on_each_pair's_order": {"agree": 5, "disagree": 1}, "mean_difference": 0.23, "mean_absolute_difference_as_percent_of_the_mean_size": 37.6, "mean_absolute_difference_in_changes_between_members_as_percent_of_their_mean_size": 131.5}, "ωB97M-V on a cluster against r²SCAN+rVV10": {"on_each_member's_sign": {"agree": 3, "disagree": 0}, "on_each_pair's_order": {"agree": 3, "disagree": 0}, "mean_difference": 0.447, "mean_absolute_difference_as_percent_of_the_mean_size": 75.3, "mean_absolute_difference_in_changes_between_members_as_percent_of_their_mean_size": 20.5}}}, {"quantity": "the largest rise on the whole way from the reactants to the products, any desorption included, in eV", "methods_and_checks": [{"for": ["Ge(100)-(2×1), with one Cl on each dimer atom; site 1; (*Ge)₂GeCl₂; bond to *Ge (a back bond)", "Si(100)-(2×1), with one Cl on each dimer atom; site 1; (*Si)₂SiCl₂; bond to *Si (a back bond)", "Si₀.₅Ge₀.₅(100)-(2×1), with one Cl on each dimer atom; site 1; (*Ge)(*Si)SiCl₂; bond to *Si (a back bond)", "Si₀.₅Ge₀.₅(100)-(2×1), with one Cl on each dimer atom; site 2; (*Si)₂GeCl₂; bond to *Si (a back bond)", "Si₀.₅Ge₀.₅(100)-(2×1), with one Cl on each dimer atom; site 3; (*Ge)₂GeCl₂; bond to *Ge (a back bond)"], "about": "Plane-wave PAW DFT on slabs in the DFT code, with no zero-point terms. A learned potential proposed the structures, r²SCAN+rVV10 converged them, and any other method is a single point on those. Where 17 saddles from the same search were set against experiments, mostly for small molecules on silicon and metals, r²SCAN+rVV10's energy from the gas was off by 0.38 eV on average (70% of their mean size), and too low in 16. Against seven measured activation energies of eliminations from silanes, halodisilanes and germanes in the gas, r²SCAN+rVV10 with zero-point terms was off by 0.18 eV on average (8%), and missed our mark on the changes between like reactions (0.28 eV off, or about 100% of their mean size). On those molecules ωB97M-V (7%) and CCSD(T) (5%) met our marks. The highest step of one atom's removal didn't predict the measured activation energies of eight whole etches of Si and SiO₂, and missed our mark. Three of those, all by halogens or their atoms, had a stage for which no path to a stable product was found, and the other five were off by 0.8 eV on average (about 80%). RPBE has no dispersion term, so can put a state that dispersion binds, as it does a large adsorbed molecule, far too high. The methods' agreement is therefore also counted without it. A value “on a cluster” is a hybrid's on the slab, corrected to the named method on a cluster that is cut from it, and so isn't independent of that hybrid's."}, {"for": ["Si(111), with one Cl on each top Si atom; site 1; (*Si)₂SiCl₂; bond to *Si (a back bond)", "Si₀.₅Ge₀.₅(100)-(2×1), with one Cl on each dimer atom; site 1; (*Ge)(*Si)SiCl₂; bond to *Ge (a back bond)"], "about": "Plane-wave PAW DFT on slabs in the DFT code, with no zero-point terms. A learned potential proposed the structures, r²SCAN+rVV10 converged them, and any other method is a single point on those. Where 17 saddles from the same search were set against experiments, mostly for small molecules on silicon and metals, r²SCAN+rVV10's energy from the gas was off by 0.38 eV on average (70% of their mean size), and too low in 16. Against seven measured activation energies of eliminations from silanes, halodisilanes and germanes in the gas, r²SCAN+rVV10 with zero-point terms was off by 0.18 eV on average (8%), and missed our mark on the changes between like reactions (0.28 eV off, or about 100% of their mean size). On those molecules ωB97M-V (7%) and CCSD(T) (5%) met our marks. The highest step of one atom's removal didn't predict the measured activation energies of eight whole etches of Si and SiO₂, and missed our mark. Three of those, all by halogens or their atoms, had a stage for which no path to a stable product was found, and the other five were off by 0.8 eV on average (about 80%). RPBE has no dispersion term, so can put a state that dispersion binds, as it does a large adsorbed molecule, far too high. The methods' agreement is therefore also counted without it."}], "members": [{"member": "Ge(100)-(2×1), with one Cl on each dimer atom; site 1; (*Ge)₂GeCl₂; bond to *Ge (a back bond)", "note": "Its own record lists a doubt. A search for the etchant's first reaction there has a record of its own. Its layer is crowded, and the value includes that strain or its relief. Its path was found by leading the etchant in along one line, and a free one may react elsewhere first. Its molecule's second half binds only later, and may well land elsewhere.", "r²SCAN+rVV10": 0.41, "HSE06-D3(BJ)": 0.58, "rev-vdW-DF2": 0.33, "RPBE": 0.99, "ωB97M-V on a cluster": 0.85}, {"member": "Si(100)-(2×1), with one Cl on each dimer atom; site 1; (*Si)₂SiCl₂; bond to *Si (a back bond)", "note": "Its own record lists a doubt. Its layer is crowded, and the value includes that strain or its relief.", "r²SCAN+rVV10": 0.63, "CCSD(T) on a cluster": 0.73, "HSE06-D3(BJ)": 0.69, "rev-vdW-DF2": 0.57, "RPBE": 1.3, "ωB97M-V": 0.72}, {"member": "Si(111), with one Cl on each top Si atom; site 1; (*Si)₂SiCl₂; bond to *Si (a back bond)", "note": "No stable product was found. One of its states has partly filled levels, and so no true spin state. In the surface before the step Cl74 lies 2.2 Å under Si46, where it may not get directly from the gas. Its layer is crowded, and the value includes that strain or its relief."}, {"member": "Si₀.₅Ge₀.₅(100)-(2×1), with one Cl on each dimer atom; site 1; (*Ge)(*Si)SiCl₂; bond to *Ge (a back bond)", "note": "No path was found. A search for the etchant's first reaction there has a record of its own. Its layer is crowded, and the value includes that strain or its relief."}, {"member": "Si₀.₅Ge₀.₅(100)-(2×1), with one Cl on each dimer atom; site 1; (*Ge)(*Si)SiCl₂; bond to *Si (a back bond)", "note": "Its own record lists a doubt. A search for the etchant's first reaction there has a record of its own. Its layer is crowded, and the value includes that strain or its relief. Its path was found by leading the etchant in along one line, and a free one may react elsewhere first. Its molecule's second half binds only later, and may well land elsewhere.", "r²SCAN+rVV10": 0.8, "CCSD(T) on a cluster": 1.23, "HSE06-D3(BJ)": 0.98, "rev-vdW-DF2": 0.77, "RPBE": 1.5, "ωB97M-V on a cluster": 1.29}, {"member": "Si₀.₅Ge₀.₅(100)-(2×1), with one Cl on each dimer atom; site 2; (*Si)₂GeCl₂; bond to *Si (a back bond)", "note": "Its own record lists a doubt. Its layer is crowded, and the value includes that strain or its relief.", "r²SCAN+rVV10": 0.57, "CCSD(T) on a cluster": 0.93, "HSE06-D3(BJ)": 0.73, "rev-vdW-DF2": 0.51, "RPBE": 1.24, "ωB97M-V on a cluster": 0.98}, {"member": "Si₀.₅Ge₀.₅(100)-(2×1), with one Cl on each dimer atom; site 3; (*Ge)₂GeCl₂; bond to *Ge (a back bond)", "note": "Its own record lists a doubt. Its layer is crowded, and the value includes that strain or its relief.", "r²SCAN+rVV10": 0.45, "CCSD(T) on a cluster": 0.48, "HSE06-D3(BJ)": 0.52, "rev-vdW-DF2": 0.43, "RPBE": 1.11, "ωB97M-V": 0.48}], "agreement": {"margin": 0.03, "all methods but RPBE and ωB97M-V on a cluster and CCSD(T) on a cluster": {"on_each_member's_sign": {"agree": 5, "disagree": 0}, "on_each_pair's_order": {"agree": 8, "disagree": 2}}, "all methods": {"on_each_member's_sign": {"agree": 5, "disagree": 0}, "on_each_pair's_order": {"agree": 8, "disagree": 2}}, "HSE06-D3(BJ) against r²SCAN+rVV10": {"on_each_member's_sign": {"agree": 5, "disagree": 0}, "on_each_pair's_order": {"agree": 8, "disagree": 2}, "mean_difference": 0.128, "mean_absolute_difference_as_percent_of_the_mean_size": 22.4, "mean_absolute_difference_in_changes_between_members_as_percent_of_their_mean_size": 35.4}, "rev-vdW-DF2 against r²SCAN+rVV10": {"on_each_member's_sign": {"agree": 5, "disagree": 0}, "on_each_pair's_order": {"agree": 10, "disagree": 0}, "mean_difference": -0.05, "mean_absolute_difference_as_percent_of_the_mean_size": 8.7, "mean_absolute_difference_in_changes_between_members_as_percent_of_their_mean_size": 15.6}, "ωB97M-V against r²SCAN+rVV10": {"on_each_member's_sign": {"agree": 2, "disagree": 0}, "on_each_pair's_order": {"agree": 1, "disagree": 0}, "mean_difference": 0.06, "mean_absolute_difference_as_percent_of_the_mean_size": 11.1, "mean_absolute_difference_in_changes_between_members_as_percent_of_their_mean_size": 33.3}, "RPBE against r²SCAN+rVV10": {"on_each_member's_sign": {"agree": 5, "disagree": 0}, "on_each_pair's_order": {"agree": 10, "disagree": 0}, "mean_difference": 0.656, "mean_absolute_difference_as_percent_of_the_mean_size": 114.7, "mean_absolute_difference_in_changes_between_members_as_percent_of_their_mean_size": 26.0}, "CCSD(T) on a cluster against r²SCAN+rVV10": {"on_each_member's_sign": {"agree": 4, "disagree": 0}, "on_each_pair's_order": {"agree": 5, "disagree": 1}, "mean_difference": 0.23, "mean_absolute_difference_as_percent_of_the_mean_size": 37.6, "mean_absolute_difference_in_changes_between_members_as_percent_of_their_mean_size": 131.5}, "ωB97M-V on a cluster against r²SCAN+rVV10": {"on_each_member's_sign": {"agree": 3, "disagree": 0}, "on_each_pair's_order": {"agree": 3, "disagree": 0}, "mean_difference": 0.447, "mean_absolute_difference_as_percent_of_the_mean_size": 75.3, "mean_absolute_difference_in_changes_between_members_as_percent_of_their_mean_size": 20.5}}}, {"quantity": "the saddle's energy from the gas, in eV", "methods_and_checks": [{"for": ["Ge(100)-(2×1), with one Cl on each dimer atom; site 1; (*Ge)₂GeCl₂; bond to *Ge (a back bond)", "Si(100)-(2×1), with one Cl on each dimer atom; site 1; (*Si)₂SiCl₂; bond to *Si (a back bond)", "Si₀.₅Ge₀.₅(100)-(2×1), with one Cl on each dimer atom; site 1; (*Ge)(*Si)SiCl₂; bond to *Si (a back bond)", "Si₀.₅Ge₀.₅(100)-(2×1), with one Cl on each dimer atom; site 2; (*Si)₂GeCl₂; bond to *Si (a back bond)", "Si₀.₅Ge₀.₅(100)-(2×1), with one Cl on each dimer atom; site 3; (*Ge)₂GeCl₂; bond to *Ge (a back bond)"], "about": "Plane-wave PAW DFT on slabs in the DFT code, with no zero-point terms. A learned potential proposed the structures, r²SCAN+rVV10 converged them, and any other method is a single point on those. Where 17 saddles from the same search were set against experiments, mostly for small molecules on silicon and metals, r²SCAN+rVV10's energy from the gas was off by 0.38 eV on average (70% of their mean size), and too low in 16. Against seven measured activation energies of eliminations from silanes, halodisilanes and germanes in the gas, r²SCAN+rVV10 with zero-point terms was off by 0.18 eV on average (8%), and missed our mark on the changes between like reactions (0.28 eV off, or about 100% of their mean size). On those molecules ωB97M-V (7%) and CCSD(T) (5%) met our marks. The highest step of one atom's removal didn't predict the measured activation energies of eight whole etches of Si and SiO₂, and missed our mark. Three of those, all by halogens or their atoms, had a stage for which no path to a stable product was found, and the other five were off by 0.8 eV on average (about 80%). RPBE has no dispersion term, so can put a state that dispersion binds, as it does a large adsorbed molecule, far too high. The methods' agreement is therefore also counted without it. A value “on a cluster” is a hybrid's on the slab, corrected to the named method on a cluster that is cut from it, and so isn't independent of that hybrid's."}, {"for": ["Si(111), with one Cl on each top Si atom; site 1; (*Si)₂SiCl₂; bond to *Si (a back bond)", "Si₀.₅Ge₀.₅(100)-(2×1), with one Cl on each dimer atom; site 1; (*Ge)(*Si)SiCl₂; bond to *Ge (a back bond)"], "about": "Plane-wave PAW DFT on slabs in the DFT code, with no zero-point terms. A learned potential proposed the structures, r²SCAN+rVV10 converged them, and any other method is a single point on those. Where 17 saddles from the same search were set against experiments, mostly for small molecules on silicon and metals, r²SCAN+rVV10's energy from the gas was off by 0.38 eV on average (70% of their mean size), and too low in 16. Against seven measured activation energies of eliminations from silanes, halodisilanes and germanes in the gas, r²SCAN+rVV10 with zero-point terms was off by 0.18 eV on average (8%), and missed our mark on the changes between like reactions (0.28 eV off, or about 100% of their mean size). On those molecules ωB97M-V (7%) and CCSD(T) (5%) met our marks. The highest step of one atom's removal didn't predict the measured activation energies of eight whole etches of Si and SiO₂, and missed our mark. Three of those, all by halogens or their atoms, had a stage for which no path to a stable product was found, and the other five were off by 0.8 eV on average (about 80%). RPBE has no dispersion term, so can put a state that dispersion binds, as it does a large adsorbed molecule, far too high. The methods' agreement is therefore also counted without it."}], "members": [{"member": "Ge(100)-(2×1), with one Cl on each dimer atom; site 1; (*Ge)₂GeCl₂; bond to *Ge (a back bond)", "note": "Its own record lists a doubt. A search for the etchant's first reaction there has a record of its own. Its layer is crowded, and the value includes that strain or its relief. Its path was found by leading the etchant in along one line, and a free one may react elsewhere first. Its molecule's second half binds only later, and may well land elsewhere.", "r²SCAN+rVV10": 0.19, "HSE06-D3(BJ)": 0.34, "rev-vdW-DF2": 0.14, "RPBE": 0.99, "ωB97M-V on a cluster": 0.62}, {"member": "Si(100)-(2×1), with one Cl on each dimer atom; site 1; (*Si)₂SiCl₂; bond to *Si (a back bond)", "note": "Its own record lists a doubt. Its layer is crowded, and the value includes that strain or its relief.", "r²SCAN+rVV10": 0.41, "CCSD(T) on a cluster": 0.52, "HSE06-D3(BJ)": 0.47, "rev-vdW-DF2": 0.38, "RPBE": 1.3, "ωB97M-V": 0.51}, {"member": "Si(111), with one Cl on each top Si atom; site 1; (*Si)₂SiCl₂; bond to *Si (a back bond)", "note": "No stable product was found. One of its states has partly filled levels, and so no true spin state. In the surface before the step Cl74 lies 2.2 Å under Si46, where it may not get directly from the gas. Its layer is crowded, and the value includes that strain or its relief."}, {"member": "Si₀.₅Ge₀.₅(100)-(2×1), with one Cl on each dimer atom; site 1; (*Ge)(*Si)SiCl₂; bond to *Ge (a back bond)", "note": "No path was found. A search for the etchant's first reaction there has a record of its own. Its layer is crowded, and the value includes that strain or its relief."}, {"member": "Si₀.₅Ge₀.₅(100)-(2×1), with one Cl on each dimer atom; site 1; (*Ge)(*Si)SiCl₂; bond to *Si (a back bond)", "note": "Its own record lists a doubt. A search for the etchant's first reaction there has a record of its own. Its layer is crowded, and the value includes that strain or its relief. Its path was found by leading the etchant in along one line, and a free one may react elsewhere first. Its molecule's second half binds only later, and may well land elsewhere.", "r²SCAN+rVV10": 0.59, "CCSD(T) on a cluster": 1.03, "HSE06-D3(BJ)": 0.76, "rev-vdW-DF2": 0.58, "RPBE": 1.5, "ωB97M-V on a cluster": 1.08}, {"member": "Si₀.₅Ge₀.₅(100)-(2×1), with one Cl on each dimer atom; site 2; (*Si)₂GeCl₂; bond to *Si (a back bond)", "note": "Its own record lists a doubt. Its layer is crowded, and the value includes that strain or its relief.", "r²SCAN+rVV10": 0.36, "CCSD(T) on a cluster": 0.72, "HSE06-D3(BJ)": 0.51, "rev-vdW-DF2": 0.32, "RPBE": 1.24, "ωB97M-V on a cluster": 0.75}, {"member": "Si₀.₅Ge₀.₅(100)-(2×1), with one Cl on each dimer atom; site 3; (*Ge)₂GeCl₂; bond to *Ge (a back bond)", "note": "Its own record lists a doubt. Its layer is crowded, and the value includes that strain or its relief.", "r²SCAN+rVV10": 0.29, "CCSD(T) on a cluster": 0.3, "HSE06-D3(BJ)": 0.32, "rev-vdW-DF2": 0.29, "RPBE": 1.11, "ωB97M-V": 0.29}], "agreement": {"margin": 0.03, "all methods but RPBE and ωB97M-V on a cluster and CCSD(T) on a cluster": {"on_each_member's_sign": {"agree": 5, "disagree": 0}, "on_each_pair's_order": {"agree": 7, "disagree": 1, "too_close_to_tell": 2}}, "all methods": {"on_each_member's_sign": {"agree": 5, "disagree": 0}, "on_each_pair's_order": {"agree": 7, "disagree": 1, "too_close_to_tell": 2}}, "HSE06-D3(BJ) against r²SCAN+rVV10": {"on_each_member's_sign": {"agree": 5, "disagree": 0}, "on_each_pair's_order": {"agree": 8, "disagree": 1, "too_close_to_tell": 1}, "mean_difference": 0.112, "mean_absolute_difference_as_percent_of_the_mean_size": 30.4, "mean_absolute_difference_in_changes_between_members_as_percent_of_their_mean_size": 40.2}, "rev-vdW-DF2 against r²SCAN+rVV10": {"on_each_member's_sign": {"agree": 5, "disagree": 0}, "on_each_pair's_order": {"agree": 9, "disagree": 0, "too_close_to_tell": 1}, "mean_difference": -0.026, "mean_absolute_difference_as_percent_of_the_mean_size": 7.1, "mean_absolute_difference_in_changes_between_members_as_percent_of_their_mean_size": 14.1}, "ωB97M-V against r²SCAN+rVV10": {"on_each_member's_sign": {"agree": 2, "disagree": 0}, "on_each_pair's_order": {"agree": 1, "disagree": 0}, "mean_difference": 0.05, "mean_absolute_difference_as_percent_of_the_mean_size": 14.3, "mean_absolute_difference_in_changes_between_members_as_percent_of_their_mean_size": 83.3}, "RPBE against r²SCAN+rVV10": {"on_each_member's_sign": {"agree": 5, "disagree": 0}, "on_each_pair's_order": {"agree": 10, "disagree": 0}, "mean_difference": 0.86, "mean_absolute_difference_as_percent_of_the_mean_size": 233.7, "mean_absolute_difference_in_changes_between_members_as_percent_of_their_mean_size": 31.5}, "CCSD(T) on a cluster against r²SCAN+rVV10": {"on_each_member's_sign": {"agree": 4, "disagree": 0}, "on_each_pair's_order": {"agree": 5, "disagree": 1}, "mean_difference": 0.23, "mean_absolute_difference_as_percent_of_the_mean_size": 55.8, "mean_absolute_difference_in_changes_between_members_as_percent_of_their_mean_size": 162.1}, "ωB97M-V on a cluster against r²SCAN+rVV10": {"on_each_member's_sign": {"agree": 3, "disagree": 0}, "on_each_pair's_order": {"agree": 3, "disagree": 0}, "mean_difference": 0.437, "mean_absolute_difference_as_percent_of_the_mean_size": 114.9, "mean_absolute_difference_in_changes_between_members_as_percent_of_their_mean_size": 25.0}}}, {"quantity": "the adsorption energy, in eV", "methods_and_checks": [{"for": ["Ge(100)-(2×1), with one Cl on each dimer atom; site 1; (*Ge)₂GeCl₂; bond to *Ge (a back bond)", "Si(100)-(2×1), with one Cl on each dimer atom; site 1; (*Si)₂SiCl₂; bond to *Si (a back bond)", "Si₀.₅Ge₀.₅(100)-(2×1), with one Cl on each dimer atom; site 1; (*Ge)(*Si)SiCl₂; bond to *Si (a back bond)", "Si₀.₅Ge₀.₅(100)-(2×1), with one Cl on each dimer atom; site 2; (*Si)₂GeCl₂; bond to *Si (a back bond)", "Si₀.₅Ge₀.₅(100)-(2×1), with one Cl on each dimer atom; site 3; (*Ge)₂GeCl₂; bond to *Ge (a back bond)"], "about": "Plane-wave PAW DFT on slabs in the DFT code, with no zero-point terms. A learned potential proposed the structures, r²SCAN+rVV10 converged them, and any other method is a single point on those. Where 17 saddles from the same search were set against experiments, mostly for small molecules on silicon and metals, r²SCAN+rVV10's energy from the gas was off by 0.38 eV on average (70% of their mean size), and too low in 16. Against seven measured activation energies of eliminations from silanes, halodisilanes and germanes in the gas, r²SCAN+rVV10 with zero-point terms was off by 0.18 eV on average (8%), and missed our mark on the changes between like reactions (0.28 eV off, or about 100% of their mean size). On those molecules ωB97M-V (7%) and CCSD(T) (5%) met our marks. The highest step of one atom's removal didn't predict the measured activation energies of eight whole etches of Si and SiO₂, and missed our mark. Three of those, all by halogens or their atoms, had a stage for which no path to a stable product was found, and the other five were off by 0.8 eV on average (about 80%). RPBE has no dispersion term, so can put a state that dispersion binds, as it does a large adsorbed molecule, far too high. The methods' agreement is therefore also counted without it. A value “on a cluster” is a hybrid's on the slab, corrected to the named method on a cluster that is cut from it, and so isn't independent of that hybrid's."}, {"for": ["Si(111), with one Cl on each top Si atom; site 1; (*Si)₂SiCl₂; bond to *Si (a back bond)", "Si₀.₅Ge₀.₅(100)-(2×1), with one Cl on each dimer atom; site 1; (*Ge)(*Si)SiCl₂; bond to *Ge (a back bond)"], "about": "Plane-wave PAW DFT on slabs in the DFT code, with no zero-point terms. A learned potential proposed the structures, r²SCAN+rVV10 converged them, and any other method is a single point on those. Where 17 saddles from the same search were set against experiments, mostly for small molecules on silicon and metals, r²SCAN+rVV10's energy from the gas was off by 0.38 eV on average (70% of their mean size), and too low in 16. Against seven measured activation energies of eliminations from silanes, halodisilanes and germanes in the gas, r²SCAN+rVV10 with zero-point terms was off by 0.18 eV on average (8%), and missed our mark on the changes between like reactions (0.28 eV off, or about 100% of their mean size). On those molecules ωB97M-V (7%) and CCSD(T) (5%) met our marks. The highest step of one atom's removal didn't predict the measured activation energies of eight whole etches of Si and SiO₂, and missed our mark. Three of those, all by halogens or their atoms, had a stage for which no path to a stable product was found, and the other five were off by 0.8 eV on average (about 80%). RPBE has no dispersion term, so can put a state that dispersion binds, as it does a large adsorbed molecule, far too high. The methods' agreement is therefore also counted without it."}], "members": [{"member": "Ge(100)-(2×1), with one Cl on each dimer atom; site 1; (*Ge)₂GeCl₂; bond to *Ge (a back bond)", "note": "Its own record lists a doubt. A search for the etchant's first reaction there has a record of its own. Its layer is crowded, and the value includes that strain or its relief.", "r²SCAN+rVV10": -0.22, "HSE06-D3(BJ)": -0.24, "rev-vdW-DF2": -0.19, "RPBE": 0.16, "ωB97M-V on a cluster": -0.23}, {"member": "Si(100)-(2×1), with one Cl on each dimer atom; site 1; (*Si)₂SiCl₂; bond to *Si (a back bond)", "note": "Its own record lists a doubt. Its layer is crowded, and the value includes that strain or its relief.", "r²SCAN+rVV10": -0.22, "CCSD(T) on a cluster": -0.21, "HSE06-D3(BJ)": -0.21, "rev-vdW-DF2": -0.2, "RPBE": 0.14, "ωB97M-V": -0.21}, {"member": "Si(111), with one Cl on each top Si atom; site 1; (*Si)₂SiCl₂; bond to *Si (a back bond)", "note": "Its own record lists a doubt. One of its states has partly filled levels, and so no true spin state. In the surface before the step Cl74 lies 2.2 Å under Si46, where it may not get directly from the gas. Its layer is crowded, and the value includes that strain or its relief.", "r²SCAN+rVV10": -0.2, "HSE06-D3(BJ)": -0.2, "rev-vdW-DF2": -0.2, "RPBE": 0.09}, {"member": "Si₀.₅Ge₀.₅(100)-(2×1), with one Cl on each dimer atom; site 1; (*Ge)(*Si)SiCl₂; bond to *Ge (a back bond)", "note": "Its own record lists a doubt. A search for the etchant's first reaction there has a record of its own. Its layer is crowded, and the value includes that strain or its relief.", "r²SCAN+rVV10": -0.2, "HSE06-D3(BJ)": -0.21, "rev-vdW-DF2": -0.18, "RPBE": 0.13, "ωB97M-V": -0.2}, {"member": "Si₀.₅Ge₀.₅(100)-(2×1), with one Cl on each dimer atom; site 1; (*Ge)(*Si)SiCl₂; bond to *Si (a back bond)", "note": "Its own record lists a doubt. A search for the etchant's first reaction there has a record of its own. Its layer is crowded, and the value includes that strain or its relief.", "r²SCAN+rVV10": -0.21, "CCSD(T) on a cluster": -0.2, "HSE06-D3(BJ)": -0.22, "rev-vdW-DF2": -0.2, "RPBE": 0.15, "ωB97M-V on a cluster": -0.21}, {"member": "Si₀.₅Ge₀.₅(100)-(2×1), with one Cl on each dimer atom; site 2; (*Si)₂GeCl₂; bond to *Si (a back bond)", "note": "Its own record lists a doubt. Its layer is crowded, and the value includes that strain or its relief.", "r²SCAN+rVV10": -0.21, "CCSD(T) on a cluster": -0.21, "HSE06-D3(BJ)": -0.22, "rev-vdW-DF2": -0.19, "RPBE": 0.17, "ωB97M-V on a cluster": -0.22}, {"member": "Si₀.₅Ge₀.₅(100)-(2×1), with one Cl on each dimer atom; site 3; (*Ge)₂GeCl₂; bond to *Ge (a back bond)", "note": "Its own record lists a doubt. Its layer is crowded, and the value includes that strain or its relief.", "r²SCAN+rVV10": -0.16, "CCSD(T) on a cluster": -0.18, "HSE06-D3(BJ)": -0.2, "rev-vdW-DF2": -0.14, "RPBE": 0.12, "ωB97M-V": -0.19}], "agreement": {"margin": 0.03, "all methods but RPBE and ωB97M-V on a cluster and CCSD(T) on a cluster": {"on_each_member's_sign": {"agree": 7, "disagree": 0}, "on_each_pair's_order": {"agree": 1, "disagree": 0, "too_close_to_tell": 20}}, "all methods": {"on_each_member's_sign": {"agree": 0, "disagree": 7}, "on_each_pair's_order": {"agree": 0, "disagree": 3, "too_close_to_tell": 18}}, "HSE06-D3(BJ) against r²SCAN+rVV10": {"on_each_member's_sign": {"agree": 7, "disagree": 0}, "on_each_pair's_order": {"agree": 1, "disagree": 0, "too_close_to_tell": 20}, "mean_difference": -0.0114, "mean_absolute_difference_as_percent_of_the_mean_size": 7.0, "mean_absolute_difference_in_changes_between_members_as_percent_of_their_mean_size": null}, "rev-vdW-DF2 against r²SCAN+rVV10": {"on_each_member's_sign": {"agree": 7, "disagree": 0}, "on_each_pair's_order": {"agree": 6, "disagree": 0, "too_close_to_tell": 15}, "mean_difference": 0.0171, "mean_absolute_difference_as_percent_of_the_mean_size": 8.5, "mean_absolute_difference_in_changes_between_members_as_percent_of_their_mean_size": null}, "ωB97M-V against r²SCAN+rVV10": {"on_each_member's_sign": {"agree": 3, "disagree": 0}, "on_each_pair's_order": {"agree": 0, "disagree": 0, "too_close_to_tell": 3}, "mean_difference": -0.00667, "mean_absolute_difference_as_percent_of_the_mean_size": 6.9, "mean_absolute_difference_in_changes_between_members_as_percent_of_their_mean_size": 66.7}, "RPBE against r²SCAN+rVV10": {"on_each_member's_sign": {"agree": 0, "disagree": 7}, "on_each_pair's_order": {"agree": 0, "disagree": 2, "too_close_to_tell": 19}, "mean_difference": 0.34, "mean_absolute_difference_as_percent_of_the_mean_size": 167.6, "mean_absolute_difference_in_changes_between_members_as_percent_of_their_mean_size": null}, "CCSD(T) on a cluster against r²SCAN+rVV10": {"on_each_member's_sign": {"agree": 4, "disagree": 0}, "on_each_pair's_order": {"agree": 0, "disagree": 0, "too_close_to_tell": 6}, "mean_difference": 0.0, "mean_absolute_difference_as_percent_of_the_mean_size": 5.0, "mean_absolute_difference_in_changes_between_members_as_percent_of_their_mean_size": null}, "ωB97M-V on a cluster against r²SCAN+rVV10": {"on_each_member's_sign": {"agree": 3, "disagree": 0}, "on_each_pair's_order": {"agree": 0, "disagree": 0, "too_close_to_tell": 3}, "mean_difference": -0.00667, "mean_absolute_difference_as_percent_of_the_mean_size": 3.1, "mean_absolute_difference_in_changes_between_members_as_percent_of_their_mean_size": null}}}, {"quantity": "the reaction energy, in eV", "methods_and_checks": [{"for": ["Ge(100)-(2×1), with one Cl on each dimer atom; site 1; (*Ge)₂GeCl₂; bond to *Ge (a back bond)", "Si(100)-(2×1), with one Cl on each dimer atom; site 1; (*Si)₂SiCl₂; bond to *Si (a back bond)", "Si₀.₅Ge₀.₅(100)-(2×1), with one Cl on each dimer atom; site 1; (*Ge)(*Si)SiCl₂; bond to *Si (a back bond)", "Si₀.₅Ge₀.₅(100)-(2×1), with one Cl on each dimer atom; site 2; (*Si)₂GeCl₂; bond to *Si (a back bond)", "Si₀.₅Ge₀.₅(100)-(2×1), with one Cl on each dimer atom; site 3; (*Ge)₂GeCl₂; bond to *Ge (a back bond)"], "about": "Plane-wave PAW DFT on slabs in the DFT code, with no zero-point terms. A learned potential proposed the structures, r²SCAN+rVV10 converged them, and any other method is a single point on those. Where 17 saddles from the same search were set against experiments, mostly for small molecules on silicon and metals, r²SCAN+rVV10's energy from the gas was off by 0.38 eV on average (70% of their mean size), and too low in 16. Against seven measured activation energies of eliminations from silanes, halodisilanes and germanes in the gas, r²SCAN+rVV10 with zero-point terms was off by 0.18 eV on average (8%), and missed our mark on the changes between like reactions (0.28 eV off, or about 100% of their mean size). On those molecules ωB97M-V (7%) and CCSD(T) (5%) met our marks. The highest step of one atom's removal didn't predict the measured activation energies of eight whole etches of Si and SiO₂, and missed our mark. Three of those, all by halogens or their atoms, had a stage for which no path to a stable product was found, and the other five were off by 0.8 eV on average (about 80%). RPBE has no dispersion term, so can put a state that dispersion binds, as it does a large adsorbed molecule, far too high. The methods' agreement is therefore also counted without it. A value “on a cluster” is a hybrid's on the slab, corrected to the named method on a cluster that is cut from it, and so isn't independent of that hybrid's."}, {"for": ["Si₀.₅Ge₀.₅(100)-(2×1), with one Cl on each dimer atom; site 1; (*Ge)(*Si)SiCl₂; bond to *Ge (a back bond)"], "about": "Plane-wave PAW DFT on slabs in the DFT code, with no zero-point terms. A learned potential proposed the structures, r²SCAN+rVV10 converged them, and any other method is a single point on those. Where 17 saddles from the same search were set against experiments, mostly for small molecules on silicon and metals, r²SCAN+rVV10's energy from the gas was off by 0.38 eV on average (70% of their mean size), and too low in 16. Against seven measured activation energies of eliminations from silanes, halodisilanes and germanes in the gas, r²SCAN+rVV10 with zero-point terms was off by 0.18 eV on average (8%), and missed our mark on the changes between like reactions (0.28 eV off, or about 100% of their mean size). On those molecules ωB97M-V (7%) and CCSD(T) (5%) met our marks. The highest step of one atom's removal didn't predict the measured activation energies of eight whole etches of Si and SiO₂, and missed our mark. Three of those, all by halogens or their atoms, had a stage for which no path to a stable product was found, and the other five were off by 0.8 eV on average (about 80%). RPBE has no dispersion term, so can put a state that dispersion binds, as it does a large adsorbed molecule, far too high. The methods' agreement is therefore also counted without it."}], "members": [{"member": "Ge(100)-(2×1), with one Cl on each dimer atom; site 1; (*Ge)₂GeCl₂; bond to *Ge (a back bond)", "note": "Its own record lists a doubt. A search for the etchant's first reaction there has a record of its own. Its layer is crowded, and the value includes that strain or its relief.", "r²SCAN+rVV10": -2.25, "HSE06-D3(BJ)": -2.1, "rev-vdW-DF2": -2.01, "RPBE": -1.13, "ωB97M-V on a cluster": -2.18}, {"member": "Si(100)-(2×1), with one Cl on each dimer atom; site 1; (*Si)₂SiCl₂; bond to *Si (a back bond)", "note": "Its own record lists a doubt. Its layer is crowded, and the value includes that strain or its relief.", "r²SCAN+rVV10": -2.76, "CCSD(T) on a cluster": -2.76, "HSE06-D3(BJ)": -2.64, "rev-vdW-DF2": -2.48, "RPBE": -1.48, "ωB97M-V": -2.9}, {"member": "Si₀.₅Ge₀.₅(100)-(2×1), with one Cl on each dimer atom; site 1; (*Ge)(*Si)SiCl₂; bond to *Ge (a back bond)", "note": "Its own record lists a doubt. A search for the etchant's first reaction there has a record of its own. Its layer is crowded, and the value includes that strain or its relief. It's to the lowest product found. The first search's product gives -1.85 eV in r²SCAN+rVV10. The lowest product also has Si49–Cl82 formed, which its energy includes.", "r²SCAN+rVV10": -2.27, "HSE06-D3(BJ)": -2.15, "rev-vdW-DF2": -1.96, "RPBE": -0.89, "ωB97M-V": -2.47}, {"member": "Si₀.₅Ge₀.₅(100)-(2×1), with one Cl on each dimer atom; site 1; (*Ge)(*Si)SiCl₂; bond to *Si (a back bond)", "note": "Its own record lists a doubt. A search for the etchant's first reaction there has a record of its own. Its layer is crowded, and the value includes that strain or its relief.", "r²SCAN+rVV10": -2.83, "CCSD(T) on a cluster": -2.75, "HSE06-D3(BJ)": -2.71, "rev-vdW-DF2": -2.49, "RPBE": -1.49, "ωB97M-V on a cluster": -2.89}, {"member": "Si₀.₅Ge₀.₅(100)-(2×1), with one Cl on each dimer atom; site 2; (*Si)₂GeCl₂; bond to *Si (a back bond)", "note": "Its own record lists a doubt. Its layer is crowded, and the value includes that strain or its relief.", "r²SCAN+rVV10": -2.51, "CCSD(T) on a cluster": -2.38, "HSE06-D3(BJ)": -2.38, "rev-vdW-DF2": -2.23, "RPBE": -1.31, "ωB97M-V on a cluster": -2.51}, {"member": "Si₀.₅Ge₀.₅(100)-(2×1), with one Cl on each dimer atom; site 3; (*Ge)₂GeCl₂; bond to *Ge (a back bond)", "note": "Its own record lists a doubt. Its layer is crowded, and the value includes that strain or its relief.", "r²SCAN+rVV10": -2.4, "CCSD(T) on a cluster": -2.29, "HSE06-D3(BJ)": -2.28, "rev-vdW-DF2": -2.18, "RPBE": -1.27, "ωB97M-V": -2.43}], "agreement": {"margin": 0.03, "all methods but RPBE and ωB97M-V on a cluster and CCSD(T) on a cluster": {"on_each_member's_sign": {"agree": 6, "disagree": 0}, "on_each_pair's_order": {"agree": 12, "disagree": 2, "too_close_to_tell": 1}}, "all methods": {"on_each_member's_sign": {"agree": 6, "disagree": 0}, "on_each_pair's_order": {"agree": 12, "disagree": 2, "too_close_to_tell": 1}}, "HSE06-D3(BJ) against r²SCAN+rVV10": {"on_each_member's_sign": {"agree": 6, "disagree": 0}, "on_each_pair's_order": {"agree": 14, "disagree": 0, "too_close_to_tell": 1}, "mean_difference": 0.127, "mean_absolute_difference_as_percent_of_the_mean_size": 5.1, "mean_absolute_difference_in_changes_between_members_as_percent_of_their_mean_size": 4.0}, "rev-vdW-DF2 against r²SCAN+rVV10": {"on_each_member's_sign": {"agree": 6, "disagree": 0}, "on_each_pair's_order": {"agree": 13, "disagree": 0, "too_close_to_tell": 2}, "mean_difference": 0.278, "mean_absolute_difference_as_percent_of_the_mean_size": 11.1, "mean_absolute_difference_in_changes_between_members_as_percent_of_their_mean_size": 18.1}, "ωB97M-V against r²SCAN+rVV10": {"on_each_member's_sign": {"agree": 3, "disagree": 0}, "on_each_pair's_order": {"agree": 2, "disagree": 1}, "mean_difference": -0.123, "mean_absolute_difference_as_percent_of_the_mean_size": 5.0, "mean_absolute_difference_in_changes_between_members_as_percent_of_their_mean_size": 34.7}, "RPBE against r²SCAN+rVV10": {"on_each_member's_sign": {"agree": 6, "disagree": 0}, "on_each_pair's_order": {"agree": 13, "disagree": 0, "too_close_to_tell": 2}, "mean_difference": 1.24, "mean_absolute_difference_as_percent_of_the_mean_size": 49.6, "mean_absolute_difference_in_changes_between_members_as_percent_of_their_mean_size": 44.9}, "CCSD(T) on a cluster against r²SCAN+rVV10": {"on_each_member's_sign": {"agree": 4, "disagree": 0}, "on_each_pair's_order": {"agree": 5, "disagree": 0, "too_close_to_tell": 1}, "mean_difference": 0.08, "mean_absolute_difference_as_percent_of_the_mean_size": 3.0, "mean_absolute_difference_in_changes_between_members_as_percent_of_their_mean_size": 27.3}, "ωB97M-V on a cluster against r²SCAN+rVV10": {"on_each_member's_sign": {"agree": 3, "disagree": 0}, "on_each_pair's_order": {"agree": 3, "disagree": 0}, "mean_difference": 0.00333, "mean_absolute_difference_as_percent_of_the_mean_size": 1.7, "mean_absolute_difference_in_changes_between_members_as_percent_of_their_mean_size": 22.4}}}]}